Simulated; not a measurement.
{"formula": "ThO2", "space_group": "Fm-3m", "property": "the gap in a hybrid whose share of exact exchange follows the crystal's screening", "method": {"name": "a dielectric-dependent hybrid, starting from the crystal as relaxed in r²SCAN", "program": "dft", "run_in": "DD-r²SCANH with spin–orbit coupling", "in_general": "DD-r²SCANH is r²SCAN with a share 1/ε∞ of exact exchange at every range. Elements beyond Ni bring spin–orbit coupling, except beside some lanthanides. Zero-point motion, narrowing wide gaps by up to 1 eV, is omitted. Allowing for both, over 39 solids (Riemelmoser et al., 2026, Nat. Commun. 17, 8323) its mean error was 0.1 eV for gaps under 4.5 eV and 0.4 above. HSE06 rivals it only below 2 eV. The DFT code gives the permittivity and the levels, and our own scripts find the band edges among them.", "caveats": ["This hybrid has no fitted number, but its authors chose r²SCAN as its base by agreement with measured band gaps, and this crystal may have been among those compared."]}, "notes": ["The DFT code calculated the crystal as relaxed in r²SCAN, with no atom moved, in the dielectric-dependent hybrid DD-r²SCANH, which here is r²SCAN with 22.2% exact exchange at every range.", "That share is the inverse of the electronic permittivity, which by perturbation theory in r²SCAN is 4.51."], "caution": "Some of these results are doubtful; see the notes after them.", "structure": {"cell": {"a": 5.602}, "sites": [["Th", "4a", 0, 0, 0], ["O", "8c", 0.25, 0.25, 0.25]], "relaxed_in": "r²SCAN", "starting_structure": "a measured one from the Crystallography Open Database"}, "values": {"band_gap_by_DD-r²SCANH_in_eV": 6.9, "excess_of_the_least_direct_gap_over_the_band_gap_by_DD-r²SCANH_in_eV": 0.09, "electronic_permittivity_by_r²SCAN": 4.51}, "notes_on_the_results": {"notes": ["Band gap in DD-r²SCANH, with spin–orbit coupling: 6.90 eV, indirect, from a point near k = (0.52, 0.52, 0) to a point near k = (0.66, 0.66, 0). At their nearest, the two edges' k-points lie 0.22 Å⁻¹ apart. The least direct gap is 6.99 eV, at a point near k = (0.6, 0.6, 0). Without the coupling the band gap is 6.91 eV. Here k is in the reciprocal axes of the conventional cell.", "This crystal may have f levels at a band edge. None of the solids behind this hybrid's stated error does, so its error here may be larger."]}, "run_times": {"this_calculation": ["r²SCAN DFPT permittivity and Born charges with their ground state (3 atoms, 6×6×6 k-mesh, further k-points of its own for the field's response): 8 s on 4 vCPUs (Intel Xeon).", "r²SCAN-based global hybrid single point with band energies (3 atoms, 5×5×5 k-mesh, bands at 5 k-points): 7 s on 16 vCPUs (Intel Xeon).", "r²SCAN+SOC single point with band energies (3 atoms, 5×5×5 k-mesh, with a search for the band edges over many further k-points): 8 s on 4 vCPUs (Intel Xeon).", "r²SCAN-based global hybrid+SOC single point with band energies (3 atoms, 5×5×5 k-mesh, bands at 4 k-points): 25 s on 16 vCPUs (Intel Xeon).", "Together these used 9.6 vCPU-minutes."]}}